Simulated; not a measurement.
{"formula": "C8H4O4Sn", "space_group": "C2", "property": "refractive index and optical absorption", "method": {"name": "r²SCAN+rVV10 by independent particles, moved to HSE06's gap, without excitons, local fields, phonons or spin–orbit coupling", "program": "dft", "known_error": "In our tests on 54 crystals with direct gaps over 1.2 eV, it missed the refractive index measured below the gap by 3% on average, while Abbe numbers were about a quarter too high, and absorption near the edge was often only half the measured."}, "notes": ["Local fields would lower the index and the absorption most for light polarised perpendicular to its layers. In our tests on four layered semiconductors, that index less the one within the layers was 0.2 to 0.6 too high, so a large birefringence may be half the real one, and a small one many times too small or of the wrong sign.", "The onsets share the error of HSE06's gap. In our tests on 150 semiconductors to which it gave 1 to 4 eV, HSE06 missed the measured gap by 0.3 eV on average, and was up to about 1 eV too narrow in ionic ones.", "Coordinates of k are in the reciprocal axes of the conventional cell.", "The remaining notes are on the crystal's structure and ground state.", "The gap in r²SCAN+rVV10 is typically 20 to 30% too narrow, by our tests."], "values": {"refractive_index_at_long_wavelengths": 1.9, "electronic_permittivity": 3.61, "refractive_index_at_589_nm": 1.97, "refractive_index_at_589_nm_by_polarisation": {"along b": 1.87, "at 12° from c": 1.91, "at 17° from a": 2.12}, "birefringence_at_long_wavelengths": 0.215, "birefringence_at_589_nm": 0.251, "abbe_number": 18, "onset_of_direct_absorption_at_1_per_μm_eV": 3.46, "onset_above_band_gap_eV": 0.04, "onset_of_direct_absorption_at_10_per_μm_eV": 4.39, "direct_absorption_at_589_nm_per_μm": 0, "efficiency_of_an_ideal_solar_cell_0.5_μm_thick_by_direct_absorption_percent": 1.2}, "structure": {"cell": {"a": 14.114, "b": 4.783, "c": 12.671, "beta": 118.56}, "sites": [["Sn", "4c", 0.1362, -0.0147, 0.045], ["H", "4c", 0.0849, 0.0389, 0.6417], ["H", "4c", 0.0999, 0.2273, 0.473], ["H", "4c", 0.2079, 0.6442, 0.296], ["H", "4c", 0.247, 0.0349, 0.4395], ["C", "4c", 0.0199, 0.3993, 0.1557], ["C", "4c", 0.02, 0.9506, 0.6536], ["C", "4c", 0.0401, 0.6277, 0.244], ["C", "4c", 0.0428, 0.739, 0.7377], ["C", "4c", 0.0839, 0.057, 0.4101], ["C", "4c", 0.1445, 0.7332, 0.3102], ["C", "4c", 0.1572, 0.6424, 0.8043], ["C", "4c", 0.1663, 0.9492, 0.3916], ["O", "4c", 0.0736, 0.2927, 0.8946], ["O", "4c", 0.0969, 0.3326, 0.1366], ["O", "4c", 0.1935, 0.4832, 0.7549], ["O", "4c", 0.2189, 0.742, 0.9101]], "relaxed_in": "r²SCAN+rVV10", "starting_structure": "a measured one from the Crystallography Open Database"}, "ground_state": {"method": "r²SCAN+rVV10", "program": "dft", "energy_above_hull_meV_per_atom": 233, "magnetic_order": "none"}, "notes_on_the_results": {"notes": ["Every transition is moved up by 0.80 eV, which makes the least direct gap 3.45 eV, as in HSE06. The band gap in HSE06 is 3.42 eV, and without phonons nothing is absorbed between the two.", "The transition across r²SCAN+rVV10's least direct gap, at the zone-boundary point k = (0.5, 0.5, −0.5), is weak: its Kane energy 2|p|²/m is 0.07 eV, as a mean over polarisations. The first transition at that point whose mean Kane energy is 1 eV or more lies 1.12 eV higher.", "Some polarisation reaches 1 per μm at 3.45 eV, and at 4.23 eV all of them do, a spread of 0.78 eV. The first polarisation lies at 47° from c and the last at 10° from c, 37° apart.", "Up to 10 eV, the mean ε₂, smoothed by 0.1 eV, has peaks of 4.8 at 4.8 eV, 4.1 at 6.0 eV, 3.2 at 7.8 eV and 1.7 at 9.3 eV."]}, "run_times": {"this_property": ["HSE06 single point with band energies (34 atoms, 30 k-points, bands at 5 k-points): 63 s on 16 vCPUs (AMD EPYC).", "r²SCAN+rVV10 single point with independent-particle optics, 2 runs (34 atoms, 48 k-points): 35 s (1 k-point for the optics, 50 empty bands) and 6.0 min (88 empty bands, k·p interpolation between the k-points) on 16 vCPUs (AMD EPYC).", "Together these used 2.0 vCPU-hours."]}}